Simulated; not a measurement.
{"formula": "CsKNp2O7", "space_group": "P4/mmm", "property": "band gap", "method": {"name": "HSE06, without phonons or spin–orbit coupling", "program": "dft", "known_error": "We have no test on such magnets, and in our tests on four magnetic dioxides of actinides HSE06 missed the measured gap by 0.3 eV on average."}, "notes": ["Whether the gap is direct is judged in the zone of the magnetic cell, which is twice as large as the crystal's primitive cell and folds its bands.", "Spin–orbit coupling, which is left out, splits a partly filled f shell, and may change this gap markedly.", "The remaining notes are on the crystal's structure and ground state.", "A partly filled 5f shell has several states in r²SCAN, and a calculation can end in one that is up to 0.1 eV per atom above the lowest, with another gap and another ranking of the magnetic orders.", "The ground state's moments on neptunium are the spins alone, without the orbital moments that spin–orbit coupling brings. The real moments on neptunium, and their order, may be quite different, or they may vanish.", "r²SCAN puts the filled 5f levels of neptunium too high and the empty ones too low, so the real gap may be much wider than r²SCAN's, as it was by 1.5 to 2 eV in our tests of three dioxides.", "r²SCAN can choose the wrong magnetic order, or give one to a crystal that really has none."], "values": {"band_gap_eV": 3.2, "gap_type": "direct", "least_direct_gap_eV": 3.2, "band_gap_with_spin_orbit_eV": null}, "structure": {"cell": {"a": 4.225, "c": 10.79}, "sites": [["Cs", "1a", 0, 0, 0], ["K", "1b", 0, 0, 0.5], ["Np", "2h", 0.5, 0.5, 0.305], ["O", "1d", 0.5, 0.5, 0.5], ["O", "2h", 0.5, 0.5, 0.1332], ["O", "4i", 0, 0.5, 0.3147]], "relaxed_in": "r²SCAN", "starting_structure": "a calculated one from the Alexandria database"}, "ground_state": {"method": "r²SCAN", "program": "dft", "energy_above_hull_meV_per_atom": 28, "band_gap_eV": 1.73, "band_gap_with_spin_orbit_eV": 1.19, "magnetic_order": "antiferromagnetic"}, "notes_on_the_results": {"notes": ["HSE06 with spin–orbit coupling isn't set up here for magnets. The change that the coupling makes in r²SCAN would leave a gap of 2.67 eV, but what it does to this partly filled shell there needn't hold in HSE06."]}, "run_times": {"this_property": ["HSE06 single point with band energies, 2 runs (22 atoms, 18 k-points, bands at 6 k-points, spin-polarised): 3.5 to 5.4 min each on 16 vCPUs.", "PBEsol+U single point, 2 runs (22 atoms, 8 k-points, spin-polarised): 29 to 32 s each on 4 vCPUs (Intel Xeon).", "PBEsol+U search for the lowest filling of the orbitals (22 atoms, 8 k-points, spin-polarised, light settings): 24 s on 4 vCPUs (Intel Xeon).", "Together these used 2.5 vCPU-hours."]}}